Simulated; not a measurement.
{"formula": "Cu2ZnSiS4", "space_group": "I-42m", "property": "shifts of the vibrations at Γ with pressure", "method": {"name": "harmonic modes at Γ, from force constants by perturbation theory in r²SCAN, in cells with 2% less and more volume, with the shape and atoms relaxed", "program": "The DFT code, with our own scripts for the modes and their slopes", "known_error": "In our tests on 14 insulators without moments, half of 62 measured slopes, all under 10 cm⁻¹ per GPa, were met within 0.4, and nine in ten within 1.1."}, "notes": ["A Grüneisen parameter is −d ln ν/d ln V, and a slope is that times the frequency over the bulk modulus, both at zero pressure and 0 K.", "In our tests, two codes' Grüneisen parameters differed by up to 0.15 for lines above 170 cm⁻¹, and mostly by up to 0.4 for those from 90 to 150, and none under 90 was compared. For a line near 90 cm⁻¹ that pressure softens fast, they were −5.9 and −4.4.", "Polar modes are taken at their transverse frequencies.", "The remaining notes are on the crystal's structure and ground state.", "r²SCAN puts Cu's and Ag's filled d levels too high, so such a compound's gap is typically 0.6 to 1.1 eV too narrow, and can close."], "values": {"highest_mode_slope_cm-1_per_GPa": 6.6, "highest_mode_gruneisen_parameter": 1.16, "least_gruneisen_parameter_of_modes_from_50_cm-1": -0.4, "modes": [{"frequency_cm-1": 85, "symmetry": "E", "allowed_in": "Raman and infrared", "gruneisen_parameter": -0.4, "slope_cm-1_per_GPa": -0.3, "kinetic_energy_and_motion": "Cu 41%, Zn 41%, S 17%"}, {"frequency_cm-1": 94, "symmetry": "B1", "allowed_in": "Raman", "gruneisen_parameter": 1.1, "slope_cm-1_per_GPa": 1.1, "kinetic_energy_and_motion": "Cu 90%"}, {"frequency_cm-1": 118, "symmetry": "E", "allowed_in": "Raman and infrared", "gruneisen_parameter": 1.6, "slope_cm-1_per_GPa": 2.1, "kinetic_energy_and_motion": "Cu 86%"}, {"frequency_cm-1": 123, "symmetry": "B2", "allowed_in": "Raman and infrared", "gruneisen_parameter": 0.7, "slope_cm-1_per_GPa": 0.9, "kinetic_energy_and_motion": "Zn 68%"}, {"frequency_cm-1": 188, "symmetry": "B2", "allowed_in": "Raman and infrared", "gruneisen_parameter": 2.42, "slope_cm-1_per_GPa": 5.1, "kinetic_energy_and_motion": "Cu 50%, S 34%, Si 15%; stretches Cu–S"}, {"frequency_cm-1": 202, "symmetry": "E", "allowed_in": "Raman and infrared", "gruneisen_parameter": 1.95, "slope_cm-1_per_GPa": 4.5, "kinetic_energy_and_motion": "S 37%, Zn 28%, Cu 20%"}, {"frequency_cm-1": 282, "symmetry": "E", "allowed_in": "Raman and infrared", "gruneisen_parameter": 1.71, "slope_cm-1_per_GPa": 5.5, "kinetic_energy_and_motion": "S 78%; stretches Cu–S"}, {"frequency_cm-1": 294, "symmetry": "E", "allowed_in": "Raman and infrared", "gruneisen_parameter": 1.77, "slope_cm-1_per_GPa": 5.9, "kinetic_energy_and_motion": "S 84%"}, {"frequency_cm-1": 294, "symmetry": "A2", "allowed_in": "neither Raman nor infrared", "gruneisen_parameter": 1.69, "slope_cm-1_per_GPa": 5.6, "kinetic_energy_and_motion": "S 100%; stretches Cu–S"}, {"frequency_cm-1": 314, "symmetry": "A1", "allowed_in": "Raman", "gruneisen_parameter": 1.31, "slope_cm-1_per_GPa": 4.7, "kinetic_energy_and_motion": "S 100%"}, {"frequency_cm-1": 326, "symmetry": "B2", "allowed_in": "Raman and infrared", "gruneisen_parameter": 1.2, "slope_cm-1_per_GPa": 4.4, "kinetic_energy_and_motion": "S 82%"}, {"frequency_cm-1": 331, "symmetry": "B1", "allowed_in": "Raman", "gruneisen_parameter": 1.67, "slope_cm-1_per_GPa": 6.2, "kinetic_energy_and_motion": "S 90%; stretches Cu–S"}, {"frequency_cm-1": 379, "symmetry": "A1", "allowed_in": "Raman", "gruneisen_parameter": 1.21, "slope_cm-1_per_GPa": 5.2, "kinetic_energy_and_motion": "S 100%"}, {"frequency_cm-1": 476, "symmetry": "E", "allowed_in": "Raman and infrared", "gruneisen_parameter": 1.24, "slope_cm-1_per_GPa": 6.7, "kinetic_energy_and_motion": "Si 61%, S 39%; stretches Si–S"}, {"frequency_cm-1": 501, "symmetry": "B2", "allowed_in": "Raman and infrared", "gruneisen_parameter": 1.16, "slope_cm-1_per_GPa": 6.6, "kinetic_energy_and_motion": "Si 63%, S 37%; stretches Si–S"}], "bulk_modulus_GPa": 88, "percent_change_of_axes_for_1_percent_of_volume": {"a": 0.33, "c": 0.35}}, "structure": {"cell": {"a": 5.225, "c": 10.486}, "sites": [["Cu", "4d", 0, 0.5, 0.25], ["Zn", "2a", 0, 0, 0], ["Si", "2b", 0, 0, 0.5], ["S", "8i", 0.2333, 0.2333, 0.3772]], "relaxed_in": "r²SCAN", "starting_structure": "a calculated one from the Alexandria database"}, "ground_state": {"method": "r²SCAN", "program": "dft", "energy_above_hull_meV_per_atom": 0, "magnetic_order": "none"}, "notes_on_the_results": {"notes": ["A separate calculation of its harmonic spectrum, by frozen waves, found no imaginary mode at its own wavevectors."]}, "run_times": {"this_property": ["r²SCAN relaxation in a fixed cell, 5 runs (8 atoms, 245 k-points): from 13 s (1 step) to 24 s (3 steps) on 4 vCPUs (AMD EPYC), summing to 84 s.", "r²SCAN DFPT Γ-point phonons with their ground state, 3 runs (8 atoms, 5×5×5 k-mesh): 10 to 21 s each on 16 vCPUs, summing to 41 s.", "Together these used 17 vCPU-minutes."]}}